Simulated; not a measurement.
{"formula": "LiFeSi2O6", "space_group": "P2_1/c", "property": "lattice thermal conductivity", "of": {"temperature_K": 600}, "method": {"name": "the phonons' Boltzmann equation with three-phonon, four-phonon and isotope scattering but none by spins, and wave-like tunnelling between branches, on forces from r²SCAN+U", "program": "The DFT code, phono3py 4.13 and FourPhonon 1.3, with our own scripts for the force constants", "known_error": "In our test of r²SCAN near 300 K on 7 crystals with such strongly damped phonons, it was typically a factor of 1.4 from the measured value, and mostly too low. None of those was a metal or a magnet, or held hydrogen."}, "notes": ["The conductivity is a mean over directions, for the perfect lattice as it is at 0 K, whether or not that survives to this temperature.", "The force constants were fitted to the forces in 70 randomly displaced supercells, with Born charges found by perturbation theory with PBEsol+U, on the crystal as relaxed in that, with a U of 3.5 eV on Fe.", "The forces are those of the antiferromagnetic state that was calculated, at 0 K. Heat that the spins carry is left out, and so is their scattering of phonons. That scattering would lower the lattice's part, above all where the spins are disordered. In our test at 300 K, MnF₂, MnO and MnTe, and NiO and Fe₂O₃ with a U, came out at 0.7 to 1.4 times their measured conductivities, but Cr₂O₃ at 3.4 times.", "The strongest bonds set the cubic forces' share, which says little of a loosely held atom.", "The carriers' medians are weighted by the heat that each mode carries, and that of the free path needn't be the product of the other two. These medians follow whichever modes still carry the heat, so more scattering can raise them.", "The carriers' speed along a direction is only its part that way, and the figures that name no direction are of the mean.", "Branches are counted from the lowest at each wavevector.", "The phonons' mesh has 105 wavevectors, and a listed mode's share of the heat is that of all its equivalent wavevectors together. The modes nearest Γ also stand for the longer waves that the mesh misses, so their shares, and those of the lowest frequencies, depend on the mesh. The four-phonon rates are sampled at random, so the lifetime and share of a mode that is scattered mostly that way can be far off.", "Tunnelling between branches is in the conductivity, and is left out of the shares of the heat and of the medians.", "An element's sites are numbered in the order in which the structure lists them.", "The heat capacity and the diffusivity too are the vibrations' alone.", "Wavevectors q are in the reciprocal axes of the conventional cell.", "The remaining notes are on the crystal's structure and ground state.", "In our tests on oxides, the gap in r²SCAN with a U missed measured ones by 0.5 eV on average, and was about as often too wide as too narrow.", "r²SCAN+U can choose the wrong magnetic order, or give one to a crystal that really has none."], "caution": "Some of these results are doubtful; see the notes after them.", "values": {"conductivity_W_per_m_K": 2.8, "conductivity_by_axis_W_per_m_K": {"a": 2.1, "b": 2.6, "c": 4.0}, "principal_conductivities_W_per_m_K": [2.0, 2.6, 4.0], "isotopically_pure_conductivity_W_per_m_K": 2.8, "conductivity_in_100_nm_grains_W_per_m_K": 2.6, "conductivity_by_axis_within_one_100_nm_grain_W_per_m_K": {"a": 2.0, "b": 2.2, "c": 3.8}, "frequency_below_which_heat_is_carried_in_100_nm_grains_cm-1": {"50%": 101, "90%": 707}, "percent_of_heat_by_the_lowest_three_branches_in_100_nm_grains": 49, "lattice_thermal_diffusivity_mm2_per_s": 0.82, "isochoric_heat_capacity_MJ_per_m3_K": 3.48, "heat_carriers": {"median_free_path_nm": 6.0, "median_speed_km_per_s": 3.7, "median_lifetime_ps": 1.4, "percent_of_heat_capacity_that_carries_half_the_heat": 0.87}, "heat_carriers_along_the_best_direction": {"median_speed_km_per_s": 2.8, "median_lifetime_ps": 0.8, "percent_of_heat_capacity_that_carries_half_the_heat": 1.7}, "heat_carriers_along_the_worst_direction": {"median_speed_km_per_s": 2.5, "median_lifetime_ps": 2.4, "percent_of_heat_capacity_that_carries_half_the_heat": 0.29}, "frequency_below_which_heat_is_carried_cm-1": {"50%": 87, "90%": 665}, "percent_of_heat_by_frequency_cm-1": {"0 to 100": 55, "100 to 200": 19, "200 to 300": 9, "300 to 400": 2, "400 to 500": 2, "500 to 600": 1, "600 to 700": 1, "700 to 800": 4, "800 to 900": 1, "over 900": 4}, "percent_of_heat_by_branch": {"1": 21, "2": 25, "3": 8, "4": 4, "5": 5, "6": 1, "7 to 120": 35}, "modes_that_carry_the_most_heat": [{"branch": 2, "at": "q = (0, 1/5, 0)", "equivalent_wavevectors": 2, "frequency_cm-1": 36, "speed_km_per_s": 4.5, "lifetime_ps": 26, "percent_of_heat": 7.5}, {"branch": 1, "at": "q = (1/3, 1/5, 0)", "equivalent_wavevectors": 4, "frequency_cm-1": 57, "speed_km_per_s": 3.7, "lifetime_ps": 5.7, "percent_of_heat": 3.0}, {"branch": 1, "at": "q = (0, 0, 1/7)", "equivalent_wavevectors": 2, "frequency_cm-1": 39, "speed_km_per_s": 4.5, "lifetime_ps": 7.7, "percent_of_heat": 2.9}, {"branch": 3, "at": "q = (0, 1/5, 0)", "equivalent_wavevectors": 2, "frequency_cm-1": 53, "speed_km_per_s": 6.5, "lifetime_ps": 4.8, "percent_of_heat": 2.8}, {"branch": 2, "at": "q = (0, 0, 1/7)", "equivalent_wavevectors": 2, "frequency_cm-1": 43, "speed_km_per_s": 4.5, "lifetime_ps": 6.6, "percent_of_heat": 2.4}, {"branch": 1, "at": "q = (0, 1/5, 1/7)", "equivalent_wavevectors": 4, "frequency_cm-1": 46, "speed_km_per_s": 3.6, "lifetime_ps": 5.4, "percent_of_heat": 2.2}, {"branch": 2, "at": "q = (0, 1/5, 1/7)", "equivalent_wavevectors": 4, "frequency_cm-1": 54, "speed_km_per_s": 4.5, "lifetime_ps": 3.2, "percent_of_heat": 1.9}, {"branch": 3, "at": "q = (0, 1/5, 1/7)", "equivalent_wavevectors": 4, "frequency_cm-1": 85, "speed_km_per_s": 6.6, "lifetime_ps": 1.4, "percent_of_heat": 1.9}], "heat_capacity_weighted_anharmonic_linewidth_percent_of_frequency": 5.5, "that_linewidth_without_four_phonon_scattering_percent": 3.5, "cubic_forces_at_classical_thermal_displacements_percent_of_harmonic": 20, "four_phonon_percent_of_heat_carrying_phonons_scattering": 19, "tunnelling_percent_of_conductivity": 37}, "structure": {"cell": {"a": 9.27, "b": 8.715, "c": 5.267, "beta": 102.19}, "sites": [["Li", "4e", 0.249, 0.002, 0.0143], ["Fe", "4e", 0.2502, 0.6467, 0.016], ["Si", "4e", 0.0484, 0.1612, 0.2684], ["Si", "4e", 0.4508, 0.1617, 0.7029], ["O", "4e", 0.1087, 0.2336, 0.0245], ["O", "4e", 0.1167, 0.5081, 0.8016], ["O", "4e", 0.1321, 0.6666, 0.2975], ["O", "4e", 0.3682, 0.6647, 0.733], ["O", "4e", 0.3762, 0.5014, 0.2348], ["O", "4e", 0.3957, 0.2206, 0.4042]], "relaxed_in": "r²SCAN+U (U = 2.5 eV on Fe)", "starting_structure": "a measured one from the Crystallography Open Database"}, "ground_state": {"method": "r²SCAN+U", "program": "dft", "energy_above_hull_meV_per_atom": 0, "magnetic_order": "antiferromagnetic"}, "notes_on_the_results": {"notes": ["The direction of the lowest principal value lies 5° from the normal to b and c.", "The conductivity would be 18% higher without four-phonon scattering, and unchanged in the relaxation-time approximation.", "Our own correction for the longest sound waves, which phono3py's mesh samples poorly, gives 9% of the conductivity.", "The grains' walls are taken to scatter every phonon. The conductivity in grains includes 1.0 W/(m K) of tunnelling, which was calculated again with the walls' scattering added to the modes' widths. The values by axis within one grain include tunnelling.", "Tunnelling isn't calculated again for the mean values without four-phonon scattering and with one isotope of each element, but is held at 1.0 W/(m K).", "By the fitted force constants, the lowest optical mode at Γ is 70 cm⁻¹, with 70% of its kinetic energy on O (31% on O6 and 22% on O1), 14% on Si and 14% on Fe; and the lowest mode of the waves that double the cell, at q = (1/2, 0, 0), is 67 cm⁻¹, moving the atoms mostly along c, with 50% of its kinetic energy on O (17% on O6), 27% on Fe and 18% on Si (13% on Si1). A mode can be low because its atoms are heavy, so these shares needn't show which atom is held most loosely.", "At 600 K its phonons are strongly damped. Heat then also shifts their frequencies, which is left out, and can change the value by a third or more.", "A separate calculation of its harmonic spectrum, by frozen waves, found no imaginary mode at its own wavevectors."]}, "run_times": {"this_property": ["Drawing of randomly displaced supercells: 6 s on 4 vCPUs (AMD EPYC).", "r²SCAN+U single point, 74 runs (spin-polarised): from 17 s (120 atoms, 3 k-points) to 3.7 min (200 atoms, 4 k-points) on 16 vCPUs, summing to 81 min.", "PBEsol+U single point (40 atoms, 24 k-points, spin-polarised): 54 s on 4 vCPUs (Intel Xeon).", "PBEsol+U single point (40 atoms, 96 k-points, spin-polarised): 55 s on 16 vCPUs (Intel Xeon).", "PBEsol+U relaxation (40 atoms, 24 k-points, spin-polarised, 7 steps): 36 s on 16 vCPUs (Intel Xeon).", "PBEsol+U single point with band energies, 3 runs (40 atoms, 96 k-points, spin-polarised): from 70 s (bands at 10 k-points) to 2.5 min (bands at 67 k-points) on 16 vCPUs (Intel Xeon), summing to 6.0 min.", "PBEsol+U DFPT permittivity and Born charges with their ground state (40 atoms, 45 k-points, further k-points of its own for the field's response, spin-polarised): 2.5 min on 16 vCPUs (Intel Xeon).", "phono3py and FourPhonon, phonon Boltzmann transport with three-phonon scattering and randomly sampled four-phonon processes, after a fit of force constants to given forces (40 atoms, 105 three-phonon q-points): 14 min on 16 vCPUs (AMD EPYC).", "Together these used 28 vCPU-hours."]}}